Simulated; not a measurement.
{"formula": "Sr2MnPtO6", "space_group": "I4/m", "property": "Bader charges", "method": {"name": "r²SCAN+U (U = 1.7 eV on Mn), with Bader's analysis of the density", "program": "our DFT code", "known_error": "In our tests on over 100 crystals, our DFT code's and VASP's mean charges of an element differed by 0.01 e in the median, and by about 0.3 e at most, in perchlorates, where our DFT code's match a calculation with all the electrons."}, "notes": ["A Bader charge is not an oxidation state: in a salt it's usually smaller, and in an alloy it also counts how the atoms share the space.", "Our own script averages the atoms' charges, and gives any maximum of the density on a bond between two like atoms of a non-metal or metalloid to those atoms.", "Electrons between the atoms, as in an electride, count as an atom's unless the density has a maximum there.", "The values leave out spin–orbit coupling.", "The remaining notes are on the crystal's structure and ground state.", "r²SCAN+U can choose the wrong magnetic order, or give one to a crystal that really has none."], "caution": "The crystal's structure or ground state is in some doubt; see the notes after the results.", "values": {"mean_charges_e": {"Sr": 1.63, "Mn": 1.97, "Pt": 1.65, "O": -1.15}, "mean_basin_volumes_Å3": {"Sr": 15.1, "Mn": 6.9, "Pt": 11.9, "O": 11.6}}, "structure": {"cell": {"a": 5.433, "c": 8.023}, "sites": [["Sr", "4d", 0, 0.5, 0.25], ["Mn", "2a", 0, 0, 0], ["Pt", "2b", 0, 0, 0.5], ["O", "4e", 0, 0, 0.2469], ["O", "8h", 0.1943, 0.2934, 0]], "relaxed_in": "r²SCAN+U (U = 1.7 eV on Mn)", "starting_structure": "a calculated one from the Alexandria database"}, "ground_state": {"method": "r²SCAN+U", "program": "our DFT code", "energy_above_hull_meV_per_atom": 68, "magnetic_order": "ferromagnetic", "kind_of_order_is_decided_in_this_method": false}, "notes_on_the_results": {"notes": ["The remaining notes are on the crystal's structure and ground state.", "The magnetic order is undecided, since the lowest states are too close to rank with confidence.", "The crystal comes out as a metal with its U, which suits insulators: a U favours moments, and an order of charges or orbitals that would open a gap can be missed."]}, "run_times": {"this_property": ["Our DFT code, r²SCAN+U single point with Bader charges (10 atoms, 784 k-points, spin-polarised): 26 s on 16 vCPUs (AMD EPYC)."]}}